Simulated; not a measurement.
{"formula": "OsTe2", "space_group": "Pa-3", "property": "relaxed structure and ground state", "method": {"name": "r²SCAN0", "program": "dft", "in_general": "The crystal is relaxed with density functional theory in a plane-wave PAW code, using r²SCAN0, a hybrid of r²SCAN with a quarter of exact exchange, with spin. DFT starts from a learned potential's guess (PET-MAD or PET-OMat) where that lies near the starting structure, and from the starting structure too where the guess goes far. A few collinear magnetic orders are tried wherever a moment survives, and the relaxation keeps the starting symmetry unless such an order lowers it. All this is at 0 K, for perfectly ordered crystals, without zero-point energy, spin–orbit coupling, a Hubbard U or long-range dispersion forces. Here r²SCAN relaxes each crystal first and searches its magnetic orders. r²SCAN0 then relaxes it again on a coarser k-mesh, and its energy is corrected to the usual mesh by the change that r²SCAN shows between the two. In HSE06, where we tested it, that leaves an error of about 2 meV per atom in an insulator, and up to 20 in a metal. Where both functionals give a crystal no moments and a gap of over 0.15 eV, and r²SCAN shows that the coarser mesh displaces its structure, that is corrected in the same way.", "caveats": ["Spin–orbit coupling, which is left out, may narrow this gap. In our tests on 257 tellurides, pooled over methods from PBE and r²SCAN to hybrids and G₀W₀, it took 0.2 eV off the gap in the median, and up to 0.6."]}, "values": {"volume_Å3_per_atom": 21.73, "density_g_per_cm3": 11.34, "formation_energy_eV_per_atom": -0.317, "band_gap_eV": 1.4, "least_direct_gap_eV": 1.47, "magnetic_order": "none"}, "structure": {"cell": {"a": 6.389}, "sites": [["Os", "4a", 0, 0, 0], ["Te", "8c", 0.3746, 0.3746, 0.3746]], "relaxed_in": "r²SCAN0", "starting_structure": "a measured one from the Crystallography Open Database", "before_relaxation": {"space_group": "Pa-3", "cell": {"a": 6.397}, "sites": [["Os", "4a", 0, 0, 0], ["Te", "8c", 0.3729, 0.3729, 0.3729]]}}, "measured": ["Measured at an unlisted temperature: a = 6.397 Å (Stingl et al., Zeitschrift für Kristallographie 202, 163, 1992; COD 8104490). The relaxed volume is 0.4% smaller. In the measured cell, the relaxed fractional coordinates put every atom within 0.02 Å of its measured place."], "notes_on_the_results": {"notes": ["Relaxed OsTe₂: space group Pa-3, 12 atoms in the primitive cell, 21.73 Å³ per atom, 11.34 g/cm³", "Neighbours: Os has 6 Te at 2.65 Å [OsTe₆ octahedron, angles 85 to 95°]. Te has 3 Os at 2.65 Å and 1 Te at 2.78 Å.", "Formation energy: −0.317 eV per atom, from hcp Os (space group P6_3/mmc) and trigonal Te (space group P3_121).", "Magnetism: no moments. No lower state with moments came from a search in r²SCAN, or from a start with high spins in r²SCAN0.", "r²SCAN had relaxed the crystal to 22.27 Å³ per atom.", "Band gap (r²SCAN0): 1.40 eV, indirect, from a point near k = (0.33, 0, 0) to Γ. The least direct gap is 1.47 eV, at Γ. Spin–orbit coupling, which is left out, may narrow this gap. In our tests on 257 tellurides, pooled over methods from PBE and r²SCAN to hybrids and G₀W₀, it took 0.2 eV off the gap in the median, and up to 0.6. On this structure r²SCAN's gap is 0.16 eV, and its least direct gap is 0.34 eV. Here k is in the reciprocal axes of the conventional cell."]}, "run_times": {"this_calculation": ["r²SCAN single point, 7 runs (12 atoms): from 4 s (54 k-points) to 22 s (432 k-points) on 4 vCPUs, summing to 89 s.", "r²SCAN relaxation (12 atoms, 128 k-points, 5 steps): 17 s on 4 vCPUs (Intel Xeon).", "r²SCAN+U single point, 2 runs (12 atoms): 11 s (128 k-points) and 12 s (32 k-points, spin-polarised) on 4 vCPUs (Intel Xeon).", "r²SCAN0 single point, 3 runs (12 atoms, 54 k-points): from 15 s to 44 s (spin-polarised) on 16 vCPUs (AMD EPYC), summing to 85 s.", "r²SCAN0 single point, 2 runs (12 atoms, 54 k-points): 53 s and 61 s (spin-polarised) on 16 vCPUs (AMD EPYC).", "PBEsol+U single point (12 atoms, 3×3×3 k-mesh, spin-polarised): 8 s on 4 vCPUs (Intel Xeon).", "r²SCAN0 relaxation (12 atoms, 54 k-points, 5 steps): 62 s on 16 vCPUs (AMD EPYC).", "r²SCAN single point with band energies, 2 runs (12 atoms, 5×5×5 k-mesh): 6 s (bands at 9 k-points) and 13 s (bands at 36 k-points) on 4 vCPUs (AMD EPYC).", "r²SCAN0 single point with band energies (12 atoms, 54 k-points, bands at 1 k-point): 34 s on 16 vCPUs (Intel Xeon).", "Together these used 89 vCPU-minutes."]}}